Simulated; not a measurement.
{"formula": "RbVO2(IO3)2", "space_group": "P-1", "property": "Seebeck coefficient against doping and temperature", "of": {"carriers": "holes"}, "method": {"name": "Boltzmann equation at a constant relaxation time, on HSE06's bands with spin–orbit coupling, as our own script fitted them to its levels and r²SCAN's", "program": "The DFT code and BoltzTraP2 26.3.1", "known_error": "In our only tests with gaps over 1 eV in r²SCAN, on three oxides and TiCoSb, whose gaps reach 2.2 eV, it fell short of all 14 measured coefficients, typically by a third. Our checks add no k-points between the lines that a note describes, so a value can occasionally be off by several times what they show, above all where many bands cross near an edge, as in a supercell."}, "notes": ["Each mass is that of one parabolic band with as many holes and the same conductivity or Seebeck coefficient.", "The values without an axis are for grains of all orientations side by side. In so low a symmetry the axes are the conductivity's principal ones, which are found anew at each doping and temperature.", "While one sign of carrier conducts, the coefficient depends on how the relaxation time changes with energy, and not on its length. The second set of values has scattering in proportion to the density of states, which in doped crystals missed measurements by more, nearly always falling short, and sometimes had the wrong sign.", "Doping only moves the Fermi level in the static crystal's bands, which is crude at 10²¹ per cm³. Phonon drag and polarons are left out, and whether the crystal can be so doped or so heated isn't calculated.", "The remaining notes are on the crystal's structure and ground state.", "In a chromate or an alkali metal's vanadate, the gap in r²SCAN can be too wide, as four were by 15 to 23% in our tests."], "caution": "Some of these results are doubtful; see the notes after them.", "structure": {"cell": {"a": 5.257, "b": 8.072, "c": 9.783, "alpha": 71.81, "beta": 91.01, "gamma": 88.88}, "sites": [["Rb", "2i", 0.2375, 0.3059, 0.4163], ["V", "2i", 0.2641, 0.8658, 0.8025], ["I", "2i", 0.1781, 0.3523, 0.9413], ["I", "2i", 0.2439, 0.8685, 0.2673], ["O", "2i", 0.0131, 0.0289, 0.6595], ["O", "2i", 0.0688, 0.1745, 0.1006], ["O", "2i", 0.1279, 0.5369, 0.1133], ["O", "2i", 0.1774, 0.2353, 0.8097], ["O", "2i", 0.2782, 0.6718, 0.4137], ["O", "2i", 0.304, 0.684, 0.7661], ["O", "2i", 0.424, 0.85, 0.9509], ["O", "2i", 0.5016, 0.0103, 0.671]], "relaxed_in": "r²SCAN", "starting_structure": "a measured one from the Crystallography Open Database"}, "values": {"net_doping_per_cm3": [1e+18, 1e+19, 1e+20, 1e+21], "seebeck_coefficient_microvolt_per_K": {"300 K": [742, 544, 344, 135], "600 K": [783, 584, 386, 187], "900 K": [821, 623, 425, 229]}, "seebeck_coefficient_with_scattering_by_density_of_states_microvolt_per_K": {"300 K": [780, 582, 384, 192], "600 K": [883, 684, 486, 291], "900 K": [889, 691, 492, 288]}, "seebeck_coefficient_by_axis_microvolt_per_K": {"best conducting": {"300 K": [739, 540, 341, 131], "600 K": [783, 585, 386, 190], "900 K": [827, 628, 430, 236]}, "second": {"300 K": [749, 550, 351, 142], "600 K": [788, 589, 390, 188], "900 K": [818, 620, 421, 223]}, "third": {"300 K": [738, 539, 340, 126], "600 K": [747, 549, 349, 138], "900 K": [777, 579, 380, 180]}}, "conductivity_over_relaxation_time_1e18_per_ohm_m_s": {"300 K": [0.002, 0.02, 0.2, 1.7], "600 K": [0.0013, 0.013, 0.13, 1.2], "900 K": [0.0012, 0.012, 0.11, 1.1]}, "conductivity_over_relaxation_time_by_axis_1e18_per_ohm_m_s": {"best conducting": {"300 K": [0.0035, 0.035, 0.35, 2.9], "600 K": [0.0022, 0.022, 0.22, 2.0], "900 K": [0.002, 0.02, 0.2, 1.9]}, "second": {"300 K": [0.0021, 0.021, 0.21, 1.8], "600 K": [0.0014, 0.014, 0.14, 1.3], "900 K": [0.0013, 0.013, 0.13, 1.2]}, "third": {"300 K": [0.00037, 0.0037, 0.037, 0.31], "600 K": [0.00021, 0.0021, 0.021, 0.18], "900 K": [0.00015, 0.0015, 0.015, 0.13]}}, "fermi_level_below_the_valence_band_top_eV": {"300 K": [-0.19, -0.13, -0.07, 0.0], "600 K": [-0.41, -0.29, -0.17, -0.04], "900 K": [-0.63, -0.45, -0.27, -0.08]}, "conductivity_mass_in_electron_masses": {"300 K": [14, 14, 14, 17], "600 K": [22, 22, 22, 24], "900 K": [24, 24, 25, 26]}, "seebeck_mass_in_electron_masses": {"300 K": [6.9, 6.9, 6.7, 5.3], "600 K": [4.7, 4.7, 4.7, 4.3], "900 K": [4.2, 4.2, 4.2, 4.1]}, "highest_power_factor_over_relaxation_time_1e10_W_per_m_K2_s": {"300 K": 3.7, "600 K": 4.0, "900 K": 5.7}, "doping_at_that_power_factor_per_cm3": {"300 K": 5e+20, "600 K": 9e+20, "900 K": 1e+21}, "seebeck_coefficient_at_that_power_factor_microvolt_per_K": {"300 K": 201, "600 K": 193, "900 K": 229}, "gap_of_these_bands_eV": 4.23}, "ground_state": {"method": "r²SCAN", "program": "dft", "energy_above_hull_meV_per_atom": 0, "magnetic_order": "none"}, "notes_on_the_results": {"notes": ["The holes are so heavy that they may hop rather than move in bands, which the calculation assumes.", "The bands are r²SCAN's, corrected by a fit to HSE06's own levels at 38 k-points. Near the edges the fit misses a point that is left out of it by about 3 meV, on average.", "The bands have a gap of 4.23 eV, against a gap of 3.10 eV in r²SCAN with spin–orbit coupling.", "Within 0.3 eV of their top, the valence bands have maxima at a point near k = (0.25, −0.25, 0.35) (2 valleys) and at a point near k = (0.44, −0.31, 0) (2 valleys, 0.12 eV lower). Here k is in the reciprocal axes of the conventional cell. Valleys with a barrier of under 15 meV between them count as one. Where two bands cross, the interpolation can make the crossing look like a valley.", "The sums count the calculated bands' states within 1.2 eV of the band edges, with BoltzTraP2's limit on the Fermi function's argument (fd._FD_XMAX) set to 60. For the second set, our script finds the mean squared velocity at each energy in bins of 0.005 meV, on up to eight randomly shifted k-meshes.", "BoltzTraP2 interpolated the bands from 418 k-points that symmetry leaves distinct, and misses further points near the edges by about 1 meV. The crystal's lattice planes lie up to 9.3 Å apart, so each k-point near a band edge was put on a line of 16 across the zone, at right angles to those planes. As a check, the sums were repeated with lines of half as many, and with a Fourier series that is smoother from one line to the next, each time with other random shifts. That changes the given tables of Seebeck coefficients and conductivities by 2% or less, with a coefficient's size taken as at least 86 μV/K and at most 500.", "The highest power factor is sought among the dopings of 10¹⁷ to 10²¹ per cm³ that give the coefficient the carriers' own sign, and leave the Fermi level within 0.5 eV of the gap. At 900 K it is still rising at one of those limits."]}, "run_times": {"this_property": ["r²SCAN+SOC single point with band energies, 5 runs (24 atoms, 30 k-points): from 36 s (bands at 43 k-points) to 97 s (bands at 70 k-points) on 16 vCPUs, summing to 4.7 min.", "Gaussian-process model of a hybrid's correction to the bands, 3 runs: 1 to 2 s each on 4 vCPUs, summing to 5 s.", "HSE06+SOC single point with band energies, 4 runs (24 atoms, 12 k-points, light settings): from 3.2 min (bands at 6 k-points) to 4.4 min (bands at 9 k-points) on 32 vCPUs (Intel Xeon), summing to 15 min.", "r²SCAN+SOC single point with band energies, 4 runs (24 atoms, 30 k-points): from 97 s (bands at 65 k-points) to 3.4 min (bands at 66 k-points) on 16 vCPUs (Intel Xeon), summing to 9.3 min.", "BoltzTraP2, band interpolation and Boltzmann transport, 3 runs (24 atoms): from 15 s (20 bands, 210 irreducible k-points) to 28 s (21 bands, 418 irreducible k-points) on 4 vCPUs (AMD EPYC), summing to 66 s.", "BoltzTraP2, band interpolation and search for valleys (24 atoms, 21 bands, 162 irreducible k-points): 3 s on 4 vCPUs (AMD EPYC).", "Together these used 12 vCPU-hours."]}}